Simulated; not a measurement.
{"formula": "RbLi2MnCl6", "space_group": "P1", "property": "Bader charges", "method": {"name": "r²SCAN+U+rVV10 (U = 1.7 eV on Mn), with Bader's analysis of the density", "program": "our DFT code", "known_error": "In our tests on over 100 crystals, our DFT code's and VASP's mean charges of an element differed by 0.01 e in the median, and by about 0.3 e at most, in perchlorates, where our DFT code's match a calculation with all the electrons."}, "notes": ["Sites are numbered by element in the order of the structure's list, and are given only where an element's atoms differ by 0.05 e or more.", "A Bader charge is not an oxidation state: in a salt it's usually smaller, and in an alloy it also counts how the atoms share the space.", "Our own script averages the atoms' charges, and gives any maximum of the density on a bond between two like atoms of a non-metal or metalloid to those atoms.", "The remaining notes are on the crystal's structure and ground state.", "In our tests on five chlorides and bromides, the gap in r²SCAN with a U was up to 1.5 eV too narrow.", "r²SCAN+U+rVV10 can choose the wrong magnetic order, or give one to a crystal that really has none."], "caution": "The crystal's structure or ground state is in some doubt; see the notes after the results.", "values": {"mean_charges_e": {"Rb": 0.87, "Li": 0.91, "Mn": 1.61, "Cl": -0.72}, "charges_of_unlike_sites_e": {"Cl1": -0.71, "Cl2": -0.67, "Cl3": -0.82, "Cl4": -0.81, "Cl5": -0.64, "Cl6": -0.65}, "mean_basin_volumes_Å3": {"Rb": 25.9, "Li": 4.0, "Mn": 9.7, "Cl": 31.4}}, "structure": {"cell": {"a": 6.74, "b": 6.794, "c": 6.741, "alpha": 65.19, "beta": 64.68, "gamma": 61.41}, "sites": [["Rb", "1a", 0, 0, 0], ["Li", "1a", 0.2609, 1.1726, 0.3051], ["Li", "1a", 0.3801, 0.4081, 0.713], ["Mn", "1a", 0.7757, 0.7309, 0.7185], ["Cl", "1a", -0.0634, 1.0258, 0.5187], ["Cl", "1a", -0.0177, 0.5485, 0.9874], ["Cl", "1a", 0.1545, 0.4543, 0.4869], ["Cl", "1a", 0.4629, 0.0292, 0.9656], ["Cl", "1a", 0.5646, 0.4887, 0.9219], ["Cl", "1a", 0.5856, 0.8615, 0.4511]], "relaxed_in": "r²SCAN+U+rVV10 (U = 1.7 eV on Mn)", "starting_structure": "a calculated one from the Alexandria database"}, "ground_state": {"method": "r²SCAN+U+rVV10", "program": "our DFT code", "energy_above_hull_meV_per_atom": 79, "magnetic_order": "ferromagnetic"}, "notes_on_the_results": {"notes": ["The remaining notes are on the crystal's structure and ground state.", "The crystal's relaxation moved far from the starting structure."]}, "run_times": {"this_property": ["Our DFT code, r²SCAN+U+rVV10 single point with Bader charges (10 atoms, 256 k-points, spin-polarised): 2.0 min on 16 vCPUs (Intel Xeon)."]}}